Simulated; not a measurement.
{"step": "SiH2Cl* → SiHCl* + H*", "face": "δ-Ni₂Si(100)", "about": "Part of a network of reactions for the thermal atomic layer deposition of Ni2Si on itself. The slab was cut from the crystal at rev-vdW-DF2's lattice (a = 5.016, b = 3.715, c = 7.040 Å), and is 6.9 Å thick, with its lowest 44% of atoms held and Ni outermost. In rev-vdW-DF2 it had the lowest surface energy, by only 1 to 3%, of 57 endings of 9 low-index faces that aren't polar, each in its smallest cell, at chemical potentials midway between those of the film's equilibria with its two neighbouring solids. In rev-vdW-DF2's tests of this slab with Cl, CO and an adatom, a finer k-mesh than the energies' moved an energy of adsorption by up to 0.007 eV (0.5%), a wider cell (where the site was the same) by 0.009 eV (0.7%), and more held layers by 0.07 eV (5.0%), where the percentages are of those energies' mean size. The film is taken to be this form of the crystal, though it may grow in another, or be amorphous.", "method": "Plane-wave PAW DFT in our DFT code. rev-vdW-DF2 made the structures and vibrations, from starts that learned potentials proposed, and r²SCAN+rVV10, optB88-vdW and RPBE are single points on those structures. optB88-vdW is close kin to rev-vdW-DF2, so their agreement shows little, and RPBE has no dispersion, so it binds large fragments too weakly. A star marks what is adsorbed. Each fragment is alone in its cell on a clean face, where a film that grows is crowded and rough. Energies are electronic, with no zero-point energy unless they say so. The slab is Ni48Si24, with its lowest 32 atoms held, in a cell of 1.05 nm² by 22.5 Å, with a dipole correction. Its k-mesh is 2×2 shifted for structures and 3×3 for energies, which are extrapolated from a Gaussian smearing of 0.2 eV. Each energy had a search for lower electronic states. rev-vdW-DF2's also tested for a magnet, and the other methods have spin only where it found one. Wavenumbers are with the slab held still, so by the reduced mass the stretch of a bond to one of its atoms is too low, by up to about half where that atom is much the lighter. Reactants and products are each at their lowest found, and apart, from runs that aren't among those timed here. Atoms count as bonded within 1.22 times the sum of their covalent radii plus 0.1 Å, and hollows of different stacking aren't told apart.", "search": "The learned potential PET-MAD began 18 scans and 40 guesses with the bonds half made, and refined the lowest, which it also tried at 24 other places. Another learned potential climbed from 32 copies of the lowest tops. DFT tried 2 of the lowest paths, and a lower one may exist. Moves between sites and conformers are taken to be faster than the step. One calculator jumped between all these structures, which is the likely cause of any warning on its trajectory's energy.", "known_errors": ["Against 15 barriers of small molecules on Ru, Rh, Ir and NiAl, derived from measurements (three are those of functionals that match molecular beams, one of them RPBE), the mean absolute error was 0.41 eV (46% of the mean size) in rev-vdW-DF2, 0.50 (55%) in r²SCAN+rVV10, 0.35 (39%) in optB88-vdW and 0.16 (18%) in RPBE. On average rev-vdW-DF2 put the 7 from the gas 0.56 eV (77%) too low, the 5 splittings on the surface 0.29 eV (31%) too low and the 3 recombinations 0.28 eV (22%) too high. In rev-vdW-DF2, 29 differences between them of over 0.2 eV (0.87 on average) were 58% off, and 86% had the right sign. So rev-vdW-DF2 missed our pass mark (0.2 eV and 25%, with differences under 50% off and 85% right in sign). RPBE met it. Trends between faces are barely tested. No measured case had a halogen, a precursor or a large ligand, or was on Mo or a silicide.", "A random 162 steps were searched again on PET-MAD alone, about three times as hard and from another seed. In rev-vdW-DF2 its top was over 0.1 eV lower (about 14% of a typical barrier) in 24, and that much higher in 11. Only 10 of the lower ones were converged saddles that lead to the products, and those were at most 0.5 eV lower.", "As a test of the program alone, VASP made r²SCAN+rVV10 single points on the same structures for 1099 steps of smaller fragments without spin. Its barriers differed from our DFT code's by a mean 0.004 eV (0.6% of their mean size), and by at most 0.03."], "outcome": "The top is a saddle that was converged on DFT's forces, with a negative curvature along its mode. DFT relaxations from its two sides gave the structures before and after it. Those could stop at 0.05 eV/Å, so either may be a shelf and no true minimum.", "top_above_the_reactants_eV": {"rev-vdW-DF2": 0.3, "r²SCAN+rVV10": 0.34, "optB88-vdW": 0.33, "RPBE": 0.28, "range": "0.06 eV, 19% of their mean size (0.04 eV without RPBE)"}, "reaction_energy_eV": {"rev-vdW-DF2": 0.29, "r²SCAN+rVV10": 0.35, "optB88-vdW": 0.3, "RPBE": 0.25, "range": "0.10 eV, 34% of their mean size (0.06 eV without RPBE)", "signs": "agree"}, "rates": {"about": "By transition-state theory, at kT/h over the highest in free energy of the top and the two sides, with no tunnelling, diffusion or count of equivalent paths. Where two fragments meet, a constant is per site, and is to be multiplied by both coverages. The adsorbate's atoms vibrate harmonically on a rigid slab, with imaginary modes and those under 50 cm⁻¹ raised to that, which understates the entropy of what is loosely bound.", "°C": [200, 300, 400], "forward": {"rev-vdW-DF2_zero_point_change_to_the_top_eV": -0.07, "rev-vdW-DF2_prefactor_over_the_top_at_300_°C_per_s": "1.8e+13", "log10_rate_constant_per_s": {"rev-vdW-DF2": [10.7, 11.2, 11.6], "r²SCAN+rVV10": [10.1, 10.8, 11.3], "optB88-vdW": [10.4, 10.9, 11.3], "RPBE": [10.9, 11.4, 11.7], "range": [0.8, 0.6, 0.4], "range_without_RPBE": [0.6, 0.4, 0.3]}}, "backward": {"rev-vdW-DF2_zero_point_change_to_the_top_eV": -0.02, "rev-vdW-DF2_prefactor_over_the_top_at_300_°C_per_s": "6.1e+12", "log10_rate_constant_per_s": {"rev-vdW-DF2": [12.9, 12.9, 12.9], "r²SCAN+rVV10": [13.0, 13.1, 13.1], "optB88-vdW": [12.6, 12.7, 12.7], "RPBE": [12.7, 12.8, 12.8], "range": [0.4, 0.4, 0.4], "range_without_RPBE": [0.4, 0.4, 0.4]}}}, "in_rev-vdW-DF2": {"apart": {"SiH2Cl*": "Si to 3 Ni and 1 Si; H to 1 Ni (×2)", "H*": "H to 2 Ni", "SiHCl*": "Si to 3 Ni and 1 Si; H to 1 Ni"}, "along_the_path": {"before": {"eV_against_the_top_on_the_structures_mesh": -0.29, "parting_Si1–H2_Å": 1.66, "bonded": "Si to 3 Ni and 1 Si; H to 1 Ni (×2)"}, "top": {"eV_against_the_top_on_the_structures_mesh": 0.0, "parting_Si1–H2_Å": 2.27, "bonded": "Si to 3 Ni; H to 1 Ni (×2)"}, "after": {"eV_against_the_top_on_the_structures_mesh": -0.09, "parting_Si1–H2_Å": 2.8, "bonded": "Si to 3 Ni; H to 2 Ni; H to 1 Ni"}}, "at_the_top": {"bonds_to_the_slab_Å": {"Si1–Ni(s)": [2.18, 2.23, 2.46], "H2–Ni(s)": [1.53], "H3–Ni(s)": [1.63]}, "own_bonds_Å": {"Si1–H3": 1.67, "Si1–Cl4": 2.07}, "bader_charge_e": 0.12, "bader_charges_e": {"Si1": 1.5, "H2": -0.18, "H3": -0.47, "Cl4": -0.73}, "work_function_eV": {"clean": 4.95, "with_it": 5.12}, "d_band_centre_of_the_bonded_atoms_when_clean_eV": -1.52, "largest_move_of_a_slab_atom_Å": 0.46, "wavenumbers_cm-1": "535i 51 83 169 205 314 403 524 535 1062 1511 1704", "structure_Å": "Si1 0.00 0.00 1.09; H2 2.25 0.29 1.13; H3 -0.23 1.59 1.54; Cl4 -0.94 -0.99 2.65; Ni(s) -0.24 -0.24 -1.34; Ni(s) -0.85 1.77 0.05; Ni(s) 1.79 -0.71 0.06"}}, "run_times": ["a search for a fragment's poses with the learned potential PET-MAD (76 atoms): 160 s on 16 vCPUs (AMD EPYC).", "a search for a step's saddles with the learned potential PET-MAD (76 atoms): 440 s on 16 vCPUs (AMD EPYC).", "rev-vdW-DF2 search for a saddle and its ends in our DFT code, with the learned potential PET-MAD choosing the steps (76 atoms): 370 s on 16 vCPUs (AMD EPYC).", "rev-vdW-DF2 relaxation of a slab in our DFT code (72 atoms): 23 s on 16 vCPUs (AMD EPYC).", "rev-vdW-DF2 single point on a slab in our DFT code, with a search for lower electronic states, 3 runs (72 to 76 atoms): 21 to 200 s each on 16 vCPUs (AMD EPYC).", "r²SCAN+rVV10 single point on a slab in our DFT code, with a search for lower electronic states, 2 runs (72 to 76 atoms): 89 to 172 s each on 16 vCPUs (AMD EPYC).", "optB88-vdW single point on a slab in our DFT code, with a search for lower electronic states, 2 runs (72 to 76 atoms): 32 to 50 s each on 16 vCPUs (AMD EPYC).", "RPBE single point on a slab in our DFT code, with a search for lower electronic states, 2 runs (72 to 76 atoms): 26 to 42 s each on 16 vCPUs (AMD EPYC).", "searches for saddles and their ends with a learned potential, and not DFT (76 atoms): 20 s on one shared H100.", "rev-vdW-DF2 force constants of an adsorbate by finite differences in our DFT code (76 atoms): 246 s on 16 vCPUs (AMD EPYC)."]}